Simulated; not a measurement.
{"formula": "C6H3Li2N3O7", "space_group": "P2_1", "property": "surface energy and band edges", "of": {"face": "(1 0 -1)", "termination": "H (out of LiH), with H (out of NH) at 0.45 Å, CO (out of LiCO2N) at 0.99 Å, CH at 1.21 Å, half a plane of O at 1.42 Å, LiON (out of LiCO2N) at 1.83 Å, C at 2.09 Å, O at 2.19 Å, N (out of NH) at 2.40 Å, CON at 2.71 Å, Li (out of LiH) at 2.85 Å and O at 3.01 Å beneath it as cut"}, "method": {"name": "r²SCAN+rVV10 on a slab, with HSE06 for the band edges that are marked so", "program": "dft", "known_error": "In our tests on ten faces, ionisation energies were on average 0.4 eV off in HSE06 and 0.8 in r²SCAN, and up to 1.1 and 1.7 too low (MgO), and seven faces' affinities 0.3 and 0.4 eV off on average, and up to 0.9 and 1.2; the surface energy is untested."}, "notes": ["The band edges are the crystal's own, and leave out the face's states in the gap.", "The cut isn't flat, but goes round some atoms.", "The cut breaks 3.6 Li–O (1.98 to 2.02 Å) bonds per nm², for the two new faces together.", "The slab is bare and stoichiometric. A learned potential (PET-OMat) chose its cut and starting positions, from which r²SCAN+rVV10 relaxed it, with its middle held. A reconstruction may have been missed.", "The remaining notes are on the crystal's structure and ground state.", "The gap in r²SCAN+rVV10 is typically 20 to 30% too narrow, by our tests."], "caution": "Some of these results are doubtful; see the notes after them.", "values": {"surface_energy_J_per_m2": null, "ionisation_energy_eV": 6.6, "electron_affinity_eV": 3.76, "ionisation_energy_hse06_eV": 7.6, "electron_affinity_hse06_eV": 3.32, "gap_at_face_eV": 2.23, "filled_surface_states_above_valence_top_eV": 0.12, "empty_surface_states_below_conduction_bottom_eV": 0.49, "tensile_surface_stress_averaged_over_directions_N_per_m": -0.1, "outer_atoms_move_out_from_slab_middle_A": {"H": -0.28}}, "structure": {"cell": {"a": 4.637, "b": 15.447, "c": 5.984, "beta": 96.22}, "sites": [["Li", "2a", 0.1692, 0, 0.3032], ["Li", "2a", 0.2663, 0.9301, 0.8617], ["C", "2a", -0.0008, 0.261, 0.0615], ["C", "2a", 0.1037, 0.1764, 0.1024], ["C", "2a", 0.0597, 0.3234, 0.8754], ["C", "2a", 0.1444, 0.6689, 0.5857], ["C", "2a", 0.2541, 0.7518, 0.6304], ["C", "2a", 0.2954, 0.1227, 0.9631], ["O", "2a", 0.0812, 0.8911, 0.1407], ["O", "2a", -0.0097, 0.4705, 0.4049], ["O", "2a", 0.3112, 0.0446, 1.0066], ["O", "2a", 0.2507, 0.3038, 0.744], ["O", "2a", 0.4282, 0.1602, 0.8147], ["O", "2a", 0.3659, 0.4154, 0.2729], ["O", "2a", 0.4146, 0.491, 0.5815], ["N", "2a", -0.0278, 0.6321, 0.7203], ["N", "2a", 0.1824, 0.7961, 0.8049], ["N", "2a", 0.2616, 0.4588, 0.4197], ["H", "2a", 0.2006, 0.6321, 0.4426], ["H", "2a", 0.3428, 0.2367, 0.7814], ["H", "2a", 0.4002, 0.7832, 0.5257]], "relaxed_in": "r²SCAN+rVV10", "starting_structure": "a measured one from the Crystallography Open Database", "slab": {"atoms": 210, "thickness_A": 19.3, "surface_cell": {"a": 7.16, "b": 15.45, "gamma": 90.0}}}, "ground_state": {"method": "r²SCAN+rVV10", "program": "dft", "energy_above_hull_meV_per_atom": 351, "magnetic_order": "none"}, "notes_on_the_results": {"notes": ["Relaxed in a learned potential, the crystal would itself distort in this face's cell. That may have lowered the surface energy by up to 0.05 J/m², so it isn't given as a value. The slab's free planes may have distorted too, so its other values are less sure.", "Relaxing moves O atoms by up to 1.0 Å, so the values are of a face that has rearranged, and may no longer end as it was cut.", "The remaining notes are on the crystal's structure and ground state.", "Its volume ends 5% smaller than in the measured structure from which it began."]}, "run_times": {"this_property": ["The learned potential PET-OMat, first guess at the structure, which DFT may not use (42 atoms): 26 s on 4 vCPUs (Intel Xeon).", "The learned potential PET-OMat, screening and relaxations of candidate slabs, 6 runs: from 15 s (at most 128 atoms) to 22 min (at most 128 atoms, 12 faces) on 16 vCPUs, summing to 58 min.", "r²SCAN+rVV10 single point, 14 runs: from 14 s (42 atoms, 48 k-points) to 2.6 min (210 atoms, 6 k-points, cell with vacuum) on 16 vCPUs, summing to 14 min.", "r²SCAN+rVV10 relaxation in a fixed cell, 5 runs (cell with vacuum): from 2.5 min (210 atoms, 6 k-points, 9 steps) to 4.2 min (168 atoms, 3 k-points, 20 steps) on 16 vCPUs (AMD EPYC), summing to 16 min.", "r²SCAN+rVV10 single point with band energies, 4 runs: from 7 s (42 atoms, 20 k-points, bands at 1 k-point) to 3.2 min (210 atoms, 6 k-points, bands at 14 k-points, cell with vacuum) on 16 vCPUs (AMD EPYC), summing to 6.5 min.", "HSE06 single point with band energies (42 atoms, 20 k-points, bands at 4 k-points): 42 s on 16 vCPUs (Intel Xeon).", "HSE06 single point, 2 runs (126 atoms, 2 k-points, cell with vacuum): 83 to 95 s each on 16 vCPUs (AMD EPYC).", "Together these used 26 vCPU-hours.", "These runs were for 5 cuts of its faces together."]}}